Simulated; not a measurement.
{"material": "amorphous Hf₅₉Al₂₄Ta₁₇ oxide", "nominal_atomic_percent": {"Al": 8.09, "Hf": 19.9, "O": 66.27, "Ta": 5.73}, "how_its_cells_were_made": "The learned potential PET-MAD-S 1.6 cooled 6 melts of about 101 atoms (starting temperature 4000 to 4400 K) at 87 to 97 K/ps, with its pressure corrected to DFT's, to 45% of their starting temperature, and then to 300 K in a few ps. VASP, in r²SCAN+rVV10 without spin, then relaxed each glass's atoms and volume at 0 K. Springs kept the hot anions from pairing. So fast a quench leaves more disorder than a real glass has, and the composition may really crystallise or unmix.", "cell": "Number 4 of 6. One cell's values scatter about the glass's.", "atoms_in_the_cell": {"Al": 9, "Hf": 20, "O": 66, "Ta": 5}, "structure": {"method": "A learned potential's quench, last relaxed in r²SCAN+rVV10 by our DFT code.", "cubic_cell_side_angstrom": 10.831, "positions_angstrom": {"Al": [[3.64, 6.35, 2.78], [7.24, 5.89, 5.57], [1.59, 8.1, 10.46], [2.8, 1.65, 2.2], [4.4, 6.4, 10.55], [7.15, 9.08, 1.66], [8.78, 10.8, 10.11], [9.03, 5.16, 9.77], [2.94, 9.58, 3.65]], "Hf": [[4.09, 0.23, 6.6], [3.12, 3.6, 9.99], [1.87, 8.56, 6.74], [0.14, 2.82, 9.35], [2.32, 0.34, 9.45], [1.68, 5.73, 8.13], [9.51, 4.53, 6.88], [9.4, 8.06, 0.12], [0.07, 8.1, 3.05], [5.44, 1.47, 10.1], [8.18, 2.46, 1.03], [10.48, 2.5, 3.62], [5.14, 3.6, 2.19], [7.12, 10.76, 7.34], [0.34, 10.75, 1.17], [10.21, 0.79, 6.82], [0.85, 5.38, 4.63], [4.01, 9.33, 1.09], [0.44, 5.16, 1.54], [7.05, 0.94, 4.14]], "O": [[9.89, 2.69, 7.56], [7.39, 1.16, 10.2], [3.36, 5.51, 9.41], [8.34, 0.63, 5.72], [7.04, 2.12, 7.61], [7.31, 5.94, 3.85], [1.35, 9.58, 2.93], [1.83, 6.29, 2.89], [0.54, 7.36, 0.86], [6.35, 9.16, 8.54], [3.28, 7.73, 0.02], [7.85, 4.9, 8.49], [4.26, 5.48, 1.25], [1.21, 7.61, 8.83], [8.87, 0.11, 8.34], [6.91, 10.31, 2.86], [4.53, 5.11, 3.76], [5.38, 3.5, 9.48], [6.28, 6.69, 6.77], [8.01, 8.87, 6.75], [0.4, 5.6, 6.59], [3.56, 0.03, 2.54], [1.3, 4.16, 0.09], [7.02, 4.45, 1.53], [4.97, 4.08, 6.62], [9.56, 1.0, 0.57], [0.15, 1.33, 5.11], [3.52, 1.88, 5.82], [10.48, 4.99, 8.8], [9.27, 8.76, 4.19], [8.6, 1.8, 3.04], [10.8, 9.5, 6.74], [9.18, 3.42, 10.31], [4.24, 10.8, 10.61], [3.49, 1.86, 9.06], [2.73, 6.85, 6.83], [1.22, 1.51, 10.66], [1.92, 9.77, 0.19], [1.78, 3.67, 8.46], [10.37, 9.67, 10.19], [9.9, 9.33, 1.83], [3.01, 9.65, 5.38], [7.93, 9.47, 0.11], [7.56, 4.26, 6.13], [5.87, 2.68, 3.98], [5.67, 8.44, 1.06], [3.72, 2.57, 0.86], [0.66, 7.63, 5.06], [8.05, 7.49, 1.75], [5.86, 6.61, 9.66], [6.16, 2.1, 1.25], [0.8, 1.03, 8.26], [10.14, 4.01, 4.99], [9.43, 5.88, 0.5], [8.9, 6.46, 6.05], [0.98, 3.97, 3.08], [8.66, 7.19, 9.24], [1.04, 1.41, 2.42], [2.83, 9.93, 7.9], [10.1, 6.16, 3.14], [3.47, 2.82, 3.28], [9.49, 3.96, 2.08], [5.81, 10.82, 5.62], [5.31, 0.52, 8.15], [2.44, 4.44, 5.38], [3.72, 8.15, 2.94]], "Ta": [[6.42, 3.77, 7.79], [8.29, 5.65, 2.32], [6.91, 7.45, 8.38], [4.01, 3.56, 5.04], [9.53, 8.27, 5.9]]}}, "density": {"method": "The volume that VASP's r²SCAN+rVV10 gave after the learned potential's quench.", "known_error": "It was 4% from the measured density (root mean square) in 45 oxide glasses and dense films.", "g_per_cm3": 7.54}, "thermal_conductivity": {"method": "Calculated by the harmonic theory of Allen and Feldman, in r²SCAN+rVV10 without spin, by our plane-wave PAW DFT code. That relaxed the cell's atoms again at its volume, to 0.003 eV/Å, and found its force constants by perturbation theory, at 500 eV and Γ. They were interpolated to 4×4×4 wavevectors, with the long-ranged forces of the Born charges. A mode's diffusivity sums its couplings to the others by the heat flux, and we gave that sum's delta function a Gaussian's standard deviation of 1.2 meV, which is four spacings of the lower half of the modes. The modes have Bose–Einstein statistics, and the structure is frozen at every temperature. Anharmonicity, the long free paths of sound waves, any electrons' heat and a film's interfaces are left out.", "known_error": "It usually reads low, and it failed its check on films. For about 55 bulk oxide glasses at room temperature, it gave a median 0.8 of the measured value, and 0.65 to 1.1 for eight in ten. About a quarter of those were measured as diffusivities, which we multiplied by our own heat capacities. For 19 oxide and nitride films the median was 0.8 too, but that range was 0.5 to 1.6, and it predicted the changes between one laboratory's films no better than assuming none. In–Zn and In–Ga–Zn oxides read 0.45 to 0.75, and no oxide of Hf or Zr could be checked. Other temperatures are nearly unchecked, and the cold values can be much lower still, as Si₃N₄'s was at 100 K.", "at_300_k_w_per_m_k": 0.738, "along_x_y_and_z_at_300_k_w_per_m_k": [0.713, 0.77, 0.731], "by_temperature_w_per_m_k": {"100 K": 0.352, "150 K": 0.49, "200 K": 0.597, "250 K": 0.678, "300 K": 0.738, "400 K": 0.816, "500 K": 0.861, "600 K": 0.889}}, "dielectric_response": {"method": "Perturbation theory in r²SCAN+rVV10 by our DFT code, on a shifted 2×2×2 mesh, with the ions' part from the harmonic modes at Γ. One soft mode can dominate that part in a cell.", "known_error": "These weren't themselves checked against measurements. In 356 oxide cells both constants were a median 2% above those of a method in VASP, whose static constant erred by about 25% against measured oxides. That one was 1.6 to 1.8 times too high for five of nine films with much La or Zr, and only 0.4 to 0.6 of the four highest measured constants, those of Nb₂O₅, SrTa₂O₆, LaLuO₃ and a bismuth borate.", "electronic_dielectric_constant": 3.84, "static_dielectric_constant": 15.4, "mean_born_charges_e": {"Al": 3.03, "Hf": 4.84, "O": -2.29, "Ta": 5.36}}, "run_times": ["r²SCAN+rVV10 relaxation, perturbation theory with a field and Allen–Feldman sums in our DFT code (100 atoms): 754 s on 16 vCPUs (AMD EPYC)."]}